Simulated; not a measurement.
{"formula": "NaErS2", "space_group": "R-3m", "property": "self-trapping of a carrier as a small polaron", "of": {"carrier": "hole"}, "method": {"name": "r²SCAN supercell at one k-point, searched from several distortions in PBEsol, with the carrier's self-interaction avoided by taking its energy from an orbital of the distorted, neutral cell and its forces from a run with a twentieth of it, and corrected for the cell's size", "program": "VASP 6.6.1, with our DFT code for the permittivities, and pydefect 0.10.1 for the correction", "known_error": "In 34 cases in oxides and halides, of which only three were free holes, it agreed with measurement on whether a carrier traps itself."}, "notes": ["The remaining notes are on the crystal's structure and ground state.", "Er is calculated as trivalent, with its 4f electrons held in the core, so their moment and levels are left out. Its PAW file is pslibrary's, regenerated with an added f projector that was set by agreement with VASP.", "The gap in r²SCAN is usually too narrow, but the 4f levels that are left out, above all Pr's and Tb's, can really lie inside a wide gap, and make the real one narrower still."], "caution": "The crystal's structure or ground state is in some doubt; see the notes after the results.", "values": {"trapping_energy_eV": 0.0}, "structure": {"cell": {"a": 3.931, "c": 19.821}, "sites": [["Na", "3a", 0, 0, 0], ["Er", "3b", 0, 0, 0.5], ["S", "6c", 0, 0, 0.2421]], "relaxed_in": "r²SCAN", "starting_structure": "a measured one from the Crystallography Open Database"}, "ground_state": {"method": "r²SCAN", "program": "our DFT code", "energy_above_hull_meV_per_atom": 0, "magnetic_order_without_4f_moments": "none"}, "notes_on_the_results": {"notes": ["The supercell has 48 atoms, and its images lie 10.5 Å apart. In that cell, at one mean-value k-point, away from Γ, VASP relaxed three starting distortions with PBEsol, and then with r²SCAN the lowest that stayed localised and the likeliest that didn't. In r²SCAN, at that k-point, the undistorted cell's highest filled orbital is 92% on S and 8% on Er, counting only what lies within spheres about the atoms.", "No self-trapped hole was found. Held on a pair of S that were 3.75 Å apart, it costs 0.10 eV more than a free hole at the valence-band top, and is on the verge of spreading out. So the trapping energy is given as 0. A large polaron, wider than the cell, isn't ruled out.", "A starting distortion around a single atom was calculated for S, and for no other element. The 4f shell of Er is frozen, so the hole can't go into it here. If it does in the real crystal, it is trapped more deeply.", "The remaining notes are on the crystal's structure and ground state.", "Learned potentials relaxed some other structures of this formula and put them higher, and DFT didn't calculate them, so one may still be lower."]}, "run_times": {"this_property": ["Our DFT code, r²SCAN single point (4 atoms, 108 k-points): 6 s on 4 vCPUs (Intel Xeon).", "Our DFT code, r²SCAN DFPT Γ-point phonons, permittivity and Born charges with their ground state (4 atoms, 108 k-points, 256-point k-mesh for the field's response in a reduced basis, 400-point k-mesh for the sum of the electric susceptibility): 86 s on 4 vCPUs (AMD EPYC).", "pydefect, finite-size charge corrections, 5 runs: 3 s each on 4 vCPUs (AMD EPYC), summing to 15 s."]}}